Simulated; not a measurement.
{"formula": "Ba3Ti2O7", "space_group": "Fmm2", "property": "phonon spectrum", "method": {"name": "harmonic phonons by finite displacements in r²SCAN", "program": "The DFT code for the forces and phonopy 4.13 for the interpolation, with our own scripts for the force constants and sums", "known_error": "In our tests of r²SCAN on insulators without moments, the highest optical frequency at Γ, without any longitudinal shift, was typically 1.3% from the measured one (91 crystals) and the entropy at 298 K 1.2% (62), with nine in ten within about 6 and 4%, but one soft polar mode was 30% too low."}, "notes": ["The force constants are from frozen waves at 8 distinct wavevectors, on a superlattice that is at least 11 Å across.", "The LO–TO splitting is from Born charges and ε∞ found by perturbation theory with r²SCAN.", "The optical frequencies at Γ are without the shift of the longitudinal modes.", "The sums over the modes are given whether or not the crystal survives to each temperature, and leave out anharmonicity and thermal expansion.", "An instability between the calculated wavevectors could be missed, as could a weak one to a uniform strain.", "The Debye temperature is that of a Debye spectrum with the same mean frequency, and can lie far from the usual one, which rests on the sound waves.", "The dispersion's lines are in the reciprocal axes of the conventional cell, and run from Γ up to the wave that doubles the primitive cell. A point with * is interpolated, which is least sure for the lowest branches, and can make a real mode imaginary. At ζ = 0 the longitudinal modes have their shift for that direction.", "Wavevectors q are in the reciprocal axes of the conventional cell.", "The remaining notes are on the crystal's structure and ground state.", "The gap in r²SCAN is typically 20 to 30% too narrow, by our tests."], "values": {"has_imaginary_modes": false, "highest_frequency_cm-1": 754, "optical_frequencies_at_gamma_cm-1": [79, 79, 97, 97, 128, 138, 162, 166, 175, 176, 181, 213, 222, 230, 254, 254, 268, 280, 286, 294, 308, 318, 319, 321, 339, 459, 462, 462, 477, 493, 514, 600, 616], "highest_longitudinal_frequency_at_gamma_cm-1": 657, "frequencies_at_zone_boundary_cm-1": {"q = (0, 1, 0)": [36, 36, 63, 63, 74, 98, 102, 102, 149, 160, 165, 177, 178, 190, 214, 222, 238, 251, 259, 274, 275, 291, 291, 308, 318, 321, 340, 442, 462, 476, 483, 491, 514, 583, 628, 642], "q = (1/2, 1/2, 1/2)": [86, 91, 91, 94, 102, 107, 108, 112, 145, 184, 196, 199, 209, 228, 240, 242, 250, 260, 263, 292, 307, 324, 340, 341, 382, 407, 409, 421, 439, 446, 460, 468, 524, 530, 710, 715], "q = (0, 0, 1)": [94, 105, 108, 112, 119, 121, 121, 127, 131, 172, 190, 190, 194, 198, 200, 209, 238, 260, 303, 323, 326, 341, 358, 390, 391, 394, 419, 422, 443, 446, 475, 476, 549, 557, 748, 754], "q = (1, 0, 0)": [100, 103, 107, 108, 119, 122, 123, 126, 132, 173, 188, 190, 193, 195, 201, 216, 240, 257, 301, 321, 325, 344, 366, 385, 390, 395, 419, 423, 435, 458, 470, 477, 549, 557, 748, 754]}, "dispersion_cm-1": {"(ζ, 0, 0)": {"ζ = 0": [0, 0, 0, 79, 79, 97, 97, 128, 138, 166, 175, 176, 179, 181, 222, 230, 254, 254, 262, 280, 286, 294, 308, 318, 319, 321, 339, 452, 459, 462, 462, 493, 514, 600, 616, 657], "ζ = 1/2*": [75, 85, 90, 96, 103, 110, 112, 114, 129, 184, 188, 190, 208, 218, 219, 231, 247, 256, 268, 310, 323, 328, 332, 349, 367, 390, 399, 439, 448, 453, 469, 501, 522, 553, 715, 716], "ζ = 1": [100, 103, 107, 108, 119, 122, 123, 126, 132, 173, 188, 190, 193, 195, 201, 216, 240, 257, 301, 321, 325, 344, 366, 385, 390, 395, 419, 423, 435, 458, 470, 477, 549, 557, 748, 754]}, "(0, ζ, 0)": {"ζ = 0": [0, 0, 0, 79, 79, 97, 97, 128, 143, 162, 166, 175, 176, 203, 213, 222, 230, 254, 254, 268, 280, 286, 295, 308, 318, 321, 339, 459, 462, 462, 477, 492, 514, 600, 611, 647], "ζ = 1/2*": [23, 23, 45, 72, 72, 100, 100, 117, 147, 161, 165, 176, 177, 196, 214, 222, 235, 252, 257, 270, 278, 287, 294, 308, 318, 321, 339, 447, 462, 475, 477, 492, 514, 590, 621, 645], "ζ = 1": [36, 36, 63, 63, 74, 98, 102, 102, 149, 160, 165, 177, 178, 190, 214, 222, 238, 251, 259, 274, 275, 291, 291, 308, 318, 321, 340, 442, 462, 476, 483, 491, 514, 583, 628, 642]}, "(0, 0, ζ)": {"ζ = 0": [0, 0, 0, 79, 79, 97, 97, 129, 138, 162, 175, 176, 181, 184, 213, 222, 237, 254, 268, 271, 280, 294, 308, 318, 319, 321, 339, 450, 462, 462, 477, 483, 493, 599, 616, 656], "ζ = 1/2": [68, 83, 89, 96, 102, 110, 112, 117, 128, 184, 185, 188, 208, 214, 222, 241, 242, 260, 270, 290, 313, 327, 328, 352, 365, 395, 395, 429, 446, 483, 487, 499, 510, 517, 716, 716], "ζ = 1": [94, 105, 108, 112, 119, 121, 121, 127, 131, 172, 190, 190, 194, 198, 200, 209, 238, 260, 303, 323, 326, 341, 358, 390, 391, 394, 419, 422, 443, 446, 475, 476, 549, 557, 748, 754]}}, "density_of_states": {"bin_width_cm-1": 40, "percent_of_modes": [0, 3, 18, 4, 9, 10, 8, 7, 7, 5, 7, 8, 4, 4, 0, 0, 1, 3, 2]}, "mean_frequency_cm-1": 296, "mean_frequency_by_element_cm-1": {"Ba": 114, "Ti": 303, "O": 372}, "debye_temperature_of_the_mean_frequency_K": 568, "widest_gap_cm-1": 11, "branch_groups": [{"branches": 9, "range_cm-1": [0, 149], "kinetic_energy_percent": {"Ba": 91}}, {"branches": 25, "range_cm-1": [159, 600], "kinetic_energy_percent": {"O": 76, "Ti": 21}}, {"branches": 2, "range_cm-1": [611, 754], "kinetic_energy_percent": {"O": 90}}], "zero_point_energy_meV_per_atom": 55.1, "vibrational_free_energy_meV_per_atom": {"50 K": 55, "100 K": 53, "200 K": 41, "298 K": 22, "600 K": -78, "1000 K": -266}, "vibrational_entropy_J_per_K_mol_atoms": {"50 K": 1.7, "100 K": 6.2, "200 K": 15.6, "298 K": 23.1, "600 K": 38.8, "1000 K": 51.1}, "isochoric_heat_capacity_J_per_K_mol_atoms": {"50 K": 3.9, "100 K": 9.7, "200 K": 17.2, "298 K": 20.5, "600 K": 23.6, "1000 K": 24.5}, "isochoric_specific_heat_at_298_K_J_per_g_K": 0.398, "mean_on_site_force_constant_N_per_m": {"Ba": 125, "Ti": 316, "O": 152}, "rms_displacement_along_one_axis_at_298_K_Å": {"Ba": 0.076, "Ti": 0.067, "O": 0.083}, "rms_displacement_along_one_axis_at_0_K_Å": {"Ba": 0.035, "Ti": 0.039, "O": 0.058}, "rms_displacement_by_axis_at_298_K_Å": {"Ba": {"a": 0.079, "b": 0.071, "c": 0.079}, "Ti": {"a": 0.068, "b": 0.069, "c": 0.065}, "O": {"a": 0.085, "b": 0.081, "c": 0.085}}}, "structure": {"cell": {"a": 5.697, "b": 21.234, "c": 5.714}, "sites": [["Ba", "4a", 0, 0, 0], ["Ba", "8c", 0, 0.1835, 0.0014], ["Ti", "8c", 0, 0.095, 0.4882], ["O", "4a", 0, 0, 0.5147], ["O", "8c", 0, 0.1861, 0.5142], ["O", "16e", 0.245, 0.0945, 0.2659]], "relaxed_in": "r²SCAN", "starting_structure": "a calculated one from the Materials Project"}, "ground_state": {"method": "r²SCAN", "program": "dft", "energy_above_hull_meV_per_atom": 5, "magnetic_order": "none"}, "notes_on_the_results": {"notes": ["The zone's boundary is listed only where a wave doubles the cell. The softest mode there has 64% of its kinetic energy on Ba, 19% on O and 17% on Ti, and moves the atoms mostly along c. Ba moves furthest."]}, "run_times": {"this_property": ["r²SCAN single point, 23 runs (12 atoms, 144 k-points): 26 to 33 s each on 4 vCPUs (AMD EPYC), summing to 12 min.", "r²SCAN single point, 110 runs: from 15 s (24 atoms, 72 k-points) to 47 s (48 atoms, 36 k-points) on 16 vCPUs (AMD EPYC), summing to 45 min.", "r²SCAN DFPT permittivity and Born charges with their ground state (12 atoms, 96 k-points, further k-points of its own for the field's response): 16 s on 16 vCPUs (AMD EPYC).", "phonopy, phonon spectrum and thermal properties from given force constants (12 atoms): 4 s on 4 vCPUs (Intel Xeon).", "phonopy, phonon density of states from given force constants (12 atoms): 2 s on 4 vCPUs (Intel Xeon).", "phonopy, phonon dispersion from given force constants (12 atoms): 1 s on 4 vCPUs (Intel Xeon).", "Together these used 13 vCPU-hours."]}}